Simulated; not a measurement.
{"formula": "Zr8Al2C3N3", "space_group": "P-3m1", "property": "plasma frequency and Fermi velocity", "method": {"name": "r²SCAN", "program": "The DFT code and BoltzTraP2 26.3.1", "known_error": "In our tests on 28 metals, its plasma frequencies missed the measured ones by 13% in the median and were mostly too high, most of all in the magnets Fe and FeSn, at 1.7 and 2.6 times the measured."}, "notes": ["BoltzTraP2 interpolated the bands from 654 irreducible k-points. The sums over the Fermi surface are at 300 K, without spin–orbit coupling. The plasma frequency is Drude's, unscreened. All electrons are taken to have one mean free path λ, which isn't calculated. Correlations that make electrons heavier are left out."], "structure": {"cell": {"a": 3.3, "c": 25.03}, "sites": [["Zr", "2c", 0, 0, 0.1588], ["Zr", "2c", 0, 0, 0.3462], ["Zr", "2d", "1/3", "2/3", 0.0528], ["Zr", "2d", "1/3", "2/3", 0.4464], ["Al", "2d", "1/3", "2/3", 0.2537], ["C", "1a", 0, 0, 0], ["C", "2d", "1/3", "2/3", 0.8884], ["N", "1b", 0, 0, 0.5], ["N", "2d", "1/3", "2/3", 0.6038]], "relaxed_in": "r²SCAN", "starting_structure": "a calculated one from the Open Quantum Materials Database"}, "values": {"plasma_frequency_eV": 2.62, "rms_fermi_velocity_1e5_m_per_s": 3.89, "resistivity_times_mean_free_path_1e-16_ohm_m2": 29.4, "lowest_plasma_frequency_eV": 1.9, "highest_plasma_frequency_eV": 2.91, "resistivity_times_mean_free_path_along_best_axis_1e-16_ohm_m2": 24.4, "resistivity_times_mean_free_path_along_worst_axis_1e-16_ohm_m2": 49.9}, "ground_state": {"method": "r²SCAN", "program": "dft", "energy_above_hull_meV_per_atom": 62, "magnetic_order": "none"}, "notes_on_the_results": {"notes": ["The plasma frequency is 2.91 eV in the ab plane and 1.90 along c, with a root mean square of 2.62. On their own k-mesh, these sums have 0.26 states per eV and atom at the Fermi level.", "The resistivity times λ is 24.4 × 10⁻¹⁶ Ω m² in the ab plane and 49.9 along c, with a harmonic mean of 29.4."]}, "run_times": {"this_property": ["r²SCAN single point with band energies, 7 runs (16 atoms, 288 k-points): from 8 s (bands at 48 k-points) to 30 s (bands at 320 k-points) on 16 vCPUs, summing to 2.2 min.", "BoltzTraP2, band interpolation and Boltzmann transport, 4 runs (16 atoms, 7 bands): from 4 s (48 irreducible k-points) to 8 s (654 irreducible k-points) on 4 vCPUs (AMD EPYC), summing to 22 s.", "Together these used 37 vCPU-minutes."]}}